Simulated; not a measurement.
{"formula": "Ga0.111Al0.889Sb", "space_group": "F-43m", "property": "random alloy", "of": {"alloy": "Ga1-xAlxSb", "x": 0.889}, "method": {"name": "r²SCAN+rVV10 on a special quasirandom cell of 90 atoms, at 0 K and without the entropy of mixing; the gap is HSE06's without spin–orbit coupling, self-consistent on one k-point, plus what a dense mesh adds in the end members, and with degenerate band edges averaged", "program": "The DFT code, and icet 4.0 for the arrangement", "known_error": "In our tests on 14 alloys of tetrahedral semiconductors, the gap (with spin–orbit coupling, where that was calculated) was on average 0.2 eV narrower than the measured one (mostly at low temperature); outside the nitrides the bowing was on average 0.1 eV off, and usually too small; and six alloys' interaction parameters lay on average 0.03 eV from those fitted to phase diagrams, usually above."}, "notes": ["A point with no name holds a band edge of an end member, and in the alloy may lie on a valley's slope.", "The gap with spin–orbit coupling is HSE06's, less the 0.21 eV that the coupling takes from the end members' gaps in r²SCAN+rVV10, in proportion.", "The distances are means over each shared site's 4 nearest atoms.", "The formation energy is relative to fcc Al, α-Ga and rhombohedral Sb.", "Our list of phases has no other structure of this formula, so none was compared.", "Coordinates of k are in the reciprocal axes of the conventional cell."], "structure": {"cell": {"a": 6.152}, "sites": [[{"Ga": 0.111, "Al": 0.889}, "4a", 0, 0, 0], ["Sb", "4c", 0.25, 0.25, 0.25]], "relaxed_in": "r²SCAN+rVV10", "starting_structure": "one between the relaxed GaSb and AlSb, both begun in the structure of GaSb, which is a calculated one from the Materials Project"}, "values": {"band_gap_eV": 1.72, "band_gap_with_spin_orbit_eV": 1.51, "gap_type": "indirect", "valence_top_at": "Γ", "conduction_bottom_at": "near k = (0.89, 0, 0)", "least_direct_gap_eV": 2.09, "gaps_to_the_conduction_edge_at_other_points_eV": {"L": 1.8, "near k = (0.39, 0.39, 0.39)": 1.9}, "bowing_at_this_x_eV": 0.03, "end_members_gaps_in_this_structure_eV": {"GaSb": 0.87, "AlSb": 1.76}, "mixing_energy_meV_per_atom": 1.4, "interaction_parameter_eV_per_shared_site": 0.029, "formation_energy_eV_per_atom": -0.233, "density_g_per_cm3": 4.38, "volume_Å3_per_atom": 29.11, "volume_above_vegards_law_percent": 0.0, "mean_nearest_neighbour_distances_Å": {"Ga–Sb": 2.65, "Al–Sb": 2.67}}, "ground_state": {"method": "r²SCAN+rVV10", "program": "dft", "energy_above_hull_meV_per_atom": 1}, "notes_on_the_results": {"notes": ["The bowing is of the gap from Γ to near k = (0.89, 0, 0), which is 1.39 eV in GaSb and 1.76 in AlSb.", "The structure is the supercell's average, in GaSb's symmetry, and the atoms lie up to 0.02 Å from its sites. A learned potential took the relaxation's first steps, and DFT finished it."]}, "run_times": {"this_property": ["r²SCAN+rVV10 single point, 7 runs (2 atoms): from 2 s (6×6×6 k-mesh) to 8 s (9×9×9 k-mesh) on 4 vCPUs, summing to 36 s.", "r²SCAN+rVV10 relaxation, 2 runs (2 atoms, 4 steps): 5 s (6×6×6 k-mesh) and 8 s (7×7×7 k-mesh) on 4 vCPUs.", "r²SCAN+rVV10 relaxation (90 atoms, 2×2×2 k-mesh, 4 steps): 7.6 min on 16 vCPUs (AMD EPYC).", "r²SCAN+rVV10 single point with band energies, 6 runs (2 atoms): from 2 s (6×6×6 k-mesh, bands at 46 k-points) to 14 s (7×7×7 k-mesh, bands at 83 k-points) on 4 vCPUs, summing to 31 s.", "r²SCAN+rVV10 single point with band energies (90 atoms, 1 k-point, bands at 16 k-points): 7.1 min on 16 vCPUs (AMD EPYC).", "r²SCAN+rVV10+SOC single point with band energies, 4 runs (2 atoms): from 7 s (6×6×6 k-mesh, bands at 8 k-points) to 12 s (6×6×6 k-mesh, with a search for the band edges) on 4 vCPUs, summing to 36 s.", "The learned potential PET-MAD, first guess at the structure, which DFT may not use (2 atoms): 13 s on 4 vCPUs (AMD EPYC).", "The learned potential PET-MAD, relaxations of the shaken end members, with the choice of their supercell (90 atoms): 48 s on 4 vCPUs (AMD EPYC).", "HSE06 single point with band energies, 4 runs (2 atoms, bands at 5 k-points): from 13 s (45 k-points) to 19 s (6×6×6 k-mesh) on 16 vCPUs (AMD EPYC), summing to 63 s.", "icet and the learned potential PET-MAD, search for a special quasirandom structure, and its relaxation to start DFT from (90 atoms): 36 s on 4 vCPUs (AMD EPYC).", "HSE06 single point with unfolded bands (90 atoms, 1 k-point, bands at 5 k-points): 31 min on 32 vCPUs (AMD EPYC).", "Together these used 21 vCPU-hours.", "Of these, the runs added for a random alloy's supercell used 21 vCPU-hours.", "Its runs, timed or not, include those on its pure end members."]}}